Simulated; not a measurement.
{"material": "LaZn on Ge(001)", "family": "metallic compounds on silicon and germanium", "design": {"semiconductor": "Ge", "face": "(001)", "contact": "LaZn"}, "name": "LaZn on Ge(001)", "semiconductor": "Ge", "semiconductor_face": "(001)", "contact": "LaZn", "contact_structure": "relaxed from COD 9008827", "contact_space_group": "Pm-3m", "spin": "none, so any magnetic order is left out", "terminating_element": null, "segregated_element": null, "method": "Periodic cells of alternating semiconductor and contact, each with two interfaces and its own orientation of the contact, which takes the strain. The learned potential PET-MAD chose each cell's endings and arrangement. Our DFT code then relaxed all but the semiconductor's middle in r²SCAN (PAW, 480 eV). A barrier joins r²SCAN's Fermi level to the bulk's HSE06 band edges through the electrostatic potential in that middle, with spin–orbit coupling in the valence edge. It and the interface energy are means of the cell's two interfaces. The interface energy is against the bulk semiconductor and the strained contact, whose strain energy is the learned potential's, at the chemical potentials given, which are in the middle of any range that is left free, and against the pure element for any added atoms. That with no reservoir has each cell at the potentials that favour it least, of those that the two crystals allow. A relaxation has settled once its forces are under 0.12 eV/Å and the next step promises under 0.03 eV, or once they are under 0.35 eV/Å and two steps have gained under 0.03 eV.", "check_against_measurements": {"summary": "This method failed its comparison with measurements on such contacts. Against published barriers of 12 compound contacts on Si and Ge, half of them sputtered nitrides and most with one reading, it was 0.30 eV off (root mean square). The difference between two contacts was 0.36 eV off, which is worse than the 0.26 eV of predicting none, and had the right sign in only 7 of 18 pairs that differ by 0.2 eV or more. Three of the nitrides, including the worst miss, had an amorphous layer at the interface, which the calculation lacks, but it fails without them too. SiGe and interface energies are unchecked. So these values are this method's, and aren't known to be a real contact's.", "properties": {}}, "known_limit": "In the comparison with measurements, six of the seven contacts on Ge whose electron barriers were calculated under 0.35 eV measure 0.49 to 0.60 eV. So a low calculated electron barrier on Ge, or a high one for holes, is probably not a real contact's.", "notes": ["every interface is clean and at 0 K; the search lets the outer 3 to 4 Å of each crystal mix, which for a reactive metal can take up most or all of the contact, as that may be only 11 Å thick", "the search is short and can miss the lowest arrangement, and the barriers have no image lowering or band bending", "the k-mesh is shifted to leave out the zone's centre, so states at a band's very edge aren't sampled; a negative barrier means that the Fermi level lies in the band, and its size is rough", "VASP supplied the band edges' small steps from the k-mesh to the true extrema, and the spin–orbit shift"], "caution": "Some of these results are doubtful; see the notes after them.", "electron_barrier_eV": 0.2, "hole_barrier_eV": 0.45, "hse06_band_gap_eV": 0.65, "interface_energy_J_per_m2": -1.39, "interface_energy_with_no_reservoir_J_per_m2": -1.23, "values_are": "means over the cells", "cells_without_a_result": 0, "barrier_standard_error_eV": 0.07, "barrier_standard_error_is": "from the 0.14 eV by which such a contact's cells usually scatter", "chemical_potentials_against_the_elements_eV": {"Ge": 0.0, "La": -0.34, "Zn": -0.34}, "cells": [{"contact_face": "(110)", "contact_strains_percent": [7.0, 0.8], "area_angstrom2": 64.4, "formula": "Ge69La20Zn17", "electron_barrier_eV": 0.3, "hole_barrier_eV": 0.35, "interface_energy_J_per_m2": -1.59, "rough_electron_barriers_at_the_semiconductors_upper_and_lower_faces_from_the_field_in_its_middle_eV": [0.13, 0.47], "k_mesh": [6, 2, 1], "largest_force_eV_per_angstrom": 0.087, "relaxation_settled": true, "thickest_mixed_layer_angstrom": 6.6, "contact_atoms": 37, "contact_atoms_over_3.6_angstrom_from_the_semiconductors": 1, "structure_from_the_learned_potential": {"lattice_angstrom": [[4.013, 4.013, 0.0], [-8.027, 8.027, 0.0], [-2.717, 2.204, 38.342]], "species": ["Zn", "Zn", "Ge", "Ge", "La", "La", "Ge", "La", "Zn", "Ge", "Ge", "La", "Zn", "Ge", "Ge", "Ge", "La", "Zn", "La", "Ge", "Ge", "La", "Ge", "Ge", "Ge", "Ge", "Ge", "Ge", "Ge", "Ge", "Ge", "Ge", "Ge", "Ge", "Ge", "Ge", "Ge", "Ge", "Ge", "Ge", "Ge", "Ge", "Ge", "Ge", "Ge", "Ge", "Ge", "Ge", "Ge", "Ge", "Ge", "Ge", "Ge", "Ge", "Ge", "Ge", "Ge", "Ge", "Ge", "Ge", "Ge", "Ge", "Ge", "Ge", "Ge", "Ge", "Ge", "Ge", "Ge", "Ge", "Ge", "Ge", "Ge", "Ge", "La", "La", "Zn", "La", "Ge", "Ge", "Ge", "Zn", "La", "Ge", "Zn", "Zn", "Ge", "La", "La", "La", "Zn", "Zn", "Ge", "Ge", "Zn", "Zn", "Zn", "La", "La", "La", "Zn", "Zn", "Zn", "La", "La", "La"], "cartesian_positions_angstrom": [[-2.888, 2.202, -17.442], [-1.22, 4.156, -15.775], [-4.581, 7.579, -15.776], [1.394, 3.775, -16.095], [0.348, 0.732, -15.645], [-1.971, 9.046, -14.923], [-4.894, 10.003, -15.105], [0.486, 6.526, -14.47], [-2.848, 5.98, -14.675], [-3.639, 10.39, -12.873], [-1.4, 4.516, -12.976], [1.485, 3.373, -12.789], [-1.881, 7.021, -12.43], [-3.97, 4.797, -12.327], [0.303, 0.73, -12.553], [-1.62, 2.172, -12.14], [-4.954, 7.753, -12.175], [-2.908, 5.906, -10.268], [0.112, 6.267, -10.035], [-2.522, 10.095, -10.01], [-5.063, 10.136, -9.957], [0.008, 1.853, -9.608], [-2.151, 7.987, -8.737], [-1.967, 4.104, -8.699], [1.956, 4.061, -8.581], [-5.867, 8.002, -8.532], [-0.017, 8.043, -7.251], [-0.054, 4.056, -7.084], [-3.997, 12.051, -7.088], [-3.938, 7.966, -7.063], [-0.01, 2.025, -5.671], [0.007, 6.089, -5.704], [-4.013, 5.958, -5.687], [-4.005, 10.017, -5.687], [-2.007, 10.033, -4.257], [2.007, 2.007, -4.257], [2.007, 6.02, -4.257], [-2.007, 6.02, -4.257], [-6.02, 8.027, -2.838], [2.007, 4.013, -2.838], [-2.007, 4.013, -2.838], [-2.007, 8.027, -2.838], [0.0, 8.027, -1.419], [-4.013, 8.027, -1.419], [4.013, 4.013, -1.419], [0.0, 4.013, -1.419], [-4.013, 6.02, 0.0], [-4.013, 10.033, 0.0], [0.0, 2.007, 0.0], [0.0, 6.02, 0.0], [2.007, 6.02, 1.419], [-2.007, 6.02, 1.419], [-2.007, 10.033, 1.419], [2.007, 2.007, 1.419], [-2.007, 4.013, 2.838], [-2.007, 8.027, 2.838], [-6.02, 8.027, 2.838], [2.007, 4.013, 2.838], [4.013, 4.013, 4.257], [0.0, 4.013, 4.257], [0.0, 8.027, 4.257], [-4.013, 8.027, 4.257], [-0.05, 1.989, 5.623], [-0.033, 6.046, 5.649], [-3.983, 6.04, 5.777], [-3.994, 10.004, 5.72], [1.915, 2.019, 7.06], [1.968, 5.933, 7.041], [-6.022, 6.0, 7.232], [-1.918, 6.114, 7.227], [-6.717, 8.058, 8.446], [-1.652, 3.93, 8.361], [1.52, 3.983, 8.563], [-1.749, 8.066, 8.931], [-4.33, 9.835, 9.652], [-0.485, 1.815, 10.362], [-3.316, 4.543, 10.151], [-0.39, 5.627, 10.464], [-6.009, 7.486, 10.864], [-3.454, 6.989, 10.828], [1.788, 3.602, 11.495], [-6.1, 9.468, 12.535], [-1.382, 8.727, 12.438], [-2.399, 3.846, 12.597], [-4.336, 7.829, 13.141], [1.694, 5.424, 13.202], [-0.877, 5.795, 13.38], [-3.796, 11.286, 13.5], [0.011, 3.074, 14.572], [-3.135, 5.896, 15.293], [0.403, 6.407, 15.528], [-5.413, 9.018, 15.227], [-2.693, 9.067, 15.284], [2.49, 4.575, 15.609], [-0.827, 5.285, 17.611], [-4.167, 8.219, 17.369], [1.742, 2.555, 17.358], [-5.054, 4.498, 17.699], [-7.244, 7.538, 17.456], [-1.792, 2.273, 18.032], [-4.055, 2.716, 19.991], [-6.256, 6.748, 21.279], [-0.15, 0.504, 20.398], [-3.111, 5.954, 19.681], [-4.775, 9.251, 20.339], [0.626, 3.736, 20.168]]}, "structure_relaxed_in_r2scan": {"lattice_angstrom": [[4.013, 4.013, 0.0], [-8.027, 8.027, 0.0], [-3.12, 2.471, 38.526]], "species": ["Zn", "Zn", "Ge", "Ge", "La", "La", "Ge", "La", "Zn", "Ge", "Ge", "La", "Zn", "Ge", "Ge", "Ge", "La", "Zn", "La", "Ge", "Ge", "La", "Ge", "Ge", "Ge", "Ge", "Ge", "Ge", "Ge", "Ge", "Ge", "Ge", "Ge", "Ge", "Ge", "Ge", "Ge", "Ge", "Ge", "Ge", "Ge", "Ge", "Ge", "Ge", "Ge", "Ge", "Ge", "Ge", "Ge", "Ge", "Ge", "Ge", "Ge", "Ge", "Ge", "Ge", "Ge", "Ge", "Ge", "Ge", "Ge", "Ge", "Ge", "Ge", "Ge", "Ge", "Ge", "Ge", "Ge", "Ge", "Ge", "Ge", "Ge", "Ge", "La", "La", "Zn", "La", "Ge", "Ge", "Ge", "Zn", "La", "Ge", "Zn", "Zn", "Ge", "La", "La", "La", "Zn", "Zn", "Ge", "Ge", "Zn", "Zn", "Zn", "La", "La", "La", "Zn", "Zn", "Zn", "La", "La", "La"], "cartesian_positions_angstrom": [[-2.85, 2.397, -18.041], [-1.179, 3.924, -16.137], [-4.568, 7.386, -16.034], [1.556, 3.519, -16.272], [0.443, 0.517, -15.577], [-1.974, 8.855, -15.072], [-4.871, 9.827, -15.175], [0.6, 6.172, -14.864], [-2.842, 5.772, -14.856], [-3.521, 10.165, -12.863], [-1.38, 4.21, -13.29], [1.583, 3.131, -12.824], [-1.736, 6.678, -12.694], [-3.935, 4.454, -12.643], [0.401, 0.489, -12.506], [-1.585, 1.962, -12.3], [-4.798, 7.481, -12.178], [-2.721, 5.508, -10.651], [0.124, 6.308, -10.141], [-2.534, 10.012, -9.974], [-5.088, 10.066, -9.97], [-0.039, 1.762, -9.692], [-2.118, 7.868, -8.706], [-1.968, 4.013, -8.64], [1.944, 4.006, -8.527], [-5.891, 7.958, -8.523], [-0.039, 8.064, -7.217], [-0.052, 4.033, -7.053], [-4.007, 12.043, -7.064], [-3.926, 7.947, -7.071], [-0.014, 2.01, -5.644], [0.009, 6.092, -5.705], [-4.012, 5.975, -5.666], [-4.006, 9.992, -5.692], [-2.007, 10.033, -4.257], [2.007, 2.007, -4.257], [2.007, 6.02, -4.257], [-2.007, 6.02, -4.257], [-6.02, 8.027, -2.838], [2.007, 4.013, -2.838], [-2.007, 4.013, -2.838], [-2.007, 8.027, -2.838], [0.0, 8.027, -1.419], [-4.013, 8.027, -1.419], [4.013, 4.013, -1.419], [0.0, 4.013, -1.419], [-4.013, 6.02, 0.0], [-4.013, 10.033, 0.0], [0.0, 2.007, 0.0], [0.0, 6.02, 0.0], [2.007, 6.02, 1.419], [-2.007, 6.02, 1.419], [-2.007, 10.033, 1.419], [2.007, 2.007, 1.419], [-2.007, 4.013, 2.838], [-2.007, 8.027, 2.838], [-6.02, 8.027, 2.838], [2.007, 4.013, 2.838], [4.013, 4.013, 4.257], [0.0, 4.013, 4.257], [0.0, 8.027, 4.257], [-4.013, 8.027, 4.257], [-0.046, 2.002, 5.648], [-0.03, 6.02, 5.656], [-3.967, 6.055, 5.708], [-3.962, 10.001, 5.694], [1.94, 1.998, 7.058], [1.953, 5.964, 7.09], [-5.96, 6.036, 7.155], [-1.961, 6.133, 7.165], [-6.747, 8.03, 8.397], [-2.027, 4.001, 8.402], [1.44, 3.943, 8.548], [-1.61, 8.155, 8.766], [-4.266, 9.732, 9.573], [-0.477, 1.959, 10.193], [-3.503, 4.774, 10.234], [-0.414, 5.769, 10.174], [-6.139, 7.574, 10.824], [-3.734, 7.032, 11.249], [1.953, 3.658, 11.073], [-6.324, 9.643, 12.343], [-1.588, 8.722, 12.504], [-2.688, 3.718, 12.541], [-4.636, 8.131, 13.416], [1.559, 5.276, 12.931], [-0.961, 5.709, 13.05], [-3.826, 11.369, 13.424], [-0.331, 3.014, 14.539], [-3.205, 5.844, 15.019], [0.242, 6.241, 15.254], [-5.636, 9.448, 15.51], [-2.978, 9.072, 15.275], [2.273, 4.395, 15.479], [-1.237, 4.928, 17.312], [-4.274, 8.06, 17.318], [1.289, 2.761, 17.509], [-5.132, 4.155, 17.452], [-7.455, 7.497, 17.443], [-2.335, 2.028, 17.955], [-4.26, 3.061, 20.254], [-6.717, 6.969, 21.435], [-0.541, 0.612, 20.369], [-3.213, 6.065, 19.59], [-5.119, 9.388, 20.324], [0.165, 3.925, 20.296]]}}, {"contact_face": "(110)", "contact_strains_percent": [1.5, -4.3], "area_angstrom2": 96.6, "formula": "Ge107La30Zn28", "electron_barrier_eV": 0.16, "hole_barrier_eV": 0.49, "interface_energy_J_per_m2": -1.32, "k_mesh": [4, 4, 1], "largest_force_eV_per_angstrom": 0.063, "relaxation_settled": true, "thickest_mixed_layer_angstrom": 5.1, "contact_atoms": 58, "contact_atoms_over_3.6_angstrom_from_the_semiconductors": 19, "structure_from_the_learned_potential": {"lattice_angstrom": [[4.013, 8.027, 0.0], [-8.027, 8.027, 0.0], [1.914, 3.224, 40.144]], "species": ["Zn", "Zn", "Zn", "Zn", "Zn", "Ge", "La", "La", "La", "Zn", "Zn", "Zn", "Ge", "La", "Ge", "Ge", "Zn", "Ge", "Ge", "La", "La", "La", "La", "La", "La", "Ge", "Ge", "Ge", "Ge", "Ge", "Ge", "Ge", "Ge", "Ge", "Ge", "Ge", "Ge", "Ge", "Ge", "Ge", "Ge", "Ge", "Ge", "Ge", "Ge", "Ge", "Ge", "Ge", "Ge", "Ge", "Ge", "Ge", "Ge", "Ge", "Ge", "Ge", "Ge", "Ge", "Ge", "Ge", "Ge", "Ge", "Ge", "Ge", "Ge", "Ge", "Ge", "Ge", "Ge", "Ge", "Ge", "Ge", "Ge", "Ge", "Ge", "Ge", "Ge", "Ge", "Ge", "Ge", "Ge", "Ge", "Ge", "Ge", "Ge", "Ge", "Ge", "Ge", "Ge", "Ge", "Ge", "Ge", "Ge", "Ge", "Ge", "Ge", "Ge", "Ge", "Ge", "Ge", "Ge", "Ge", "Ge", "Ge", "Ge", "Ge", "Ge", "Ge", "Ge", "Ge", "Ge", "Ge", "Ge", "Ge", "Ge", "Ge", "Ge", "Ge", "Ge", "Ge", "Ge", "La", "La", "La", "La", "La", "La", "Ge", "Ge", "Zn", "Ge", "Ge", "La", "Zn", "Zn", "Zn", "Ge", "La", "La", "La", "Zn", "Zn", "Zn", "Zn", "Zn", "Zn", "Zn", "Zn", "Zn", "Zn", "La", "La", "La", "La", "La", "Zn", "Zn", "Zn", "Zn", "Zn", "La", "La", "La", "La", "La"], "cartesian_positions_angstrom": [[0.413, 3.512, -17.808], [3.302, 7.897, -17.557], [-3.874, 5.983, -17.319], [-5.149, 9.522, -17.218], [-0.359, 5.987, -16.878], [-1.696, 12.091, -17.355], [-2.589, 3.06, -16.85], [-1.986, 8.868, -16.667], [-4.96, 12.825, -16.497], [-6.312, 6.925, -17.51], [1.299, 7.835, -16.055], [-2.584, 5.949, -15.192], [0.114, 4.036, -15.309], [0.549, 1.067, -15.177], [-4.646, 7.534, -15.238], [-4.295, 10.021, -14.76], [-0.242, 6.472, -14.372], [0.273, 9.525, -14.475], [-3.986, 14.229, -13.839], [-1.518, 12.356, -14.288], [2.012, 3.976, -12.883], [-1.894, 3.893, -12.917], [-2.142, 8.313, -12.704], [-5.858, 7.939, -12.296], [2.002, 7.973, -12.346], [0.065, 1.984, -11.542], [-0.088, 6.021, -11.618], [-0.15, 10.47, -11.544], [-3.98, 5.741, -11.545], [-3.828, 13.438, -11.392], [-3.908, 10.511, -11.328], [-2.033, 2.115, -10.059], [1.985, 5.92, -10.047], [-6.011, 10.138, -9.948], [-2.013, 5.948, -10.052], [-1.96, 10.115, -9.878], [-1.864, 13.918, -9.915], [1.995, 8.034, -8.685], [-5.999, 8.028, -8.612], [-2.013, 7.994, -8.616], [-1.975, 4.023, -8.52], [1.961, 4.046, -8.465], [-1.967, 12.031, -8.382], [4.001, 8.034, -7.196], [0.005, 8.013, -7.182], [-4.005, 8.027, -7.146], [-4.032, 12.062, -7.062], [-0.02, 4.019, -7.048], [-3.953, 4.014, -7.042], [-0.003, 1.979, -5.69], [-0.0, 6.048, -5.681], [0.009, 9.998, -5.688], [-4.006, 6.044, -5.672], [-4.017, 10.025, -5.684], [-4.019, 14.088, -5.688], [-6.02, 6.02, -4.257], [-6.02, 10.033, -4.257], [2.007, 6.02, -4.257], [-2.007, 2.007, -4.257], [-2.007, 6.02, -4.257], [-2.007, 10.033, -4.257], [-6.02, 8.027, -2.838], [-6.02, 12.04, -2.838], [2.007, 8.027, -2.838], [-2.007, 4.013, -2.838], [-2.007, 8.027, -2.838], [-2.007, 12.04, -2.838], [-4.013, 4.013, -1.419], [-4.013, 8.027, -1.419], [-4.013, 12.04, -1.419], [-8.027, 8.027, -1.419], [0.0, 4.013, -1.419], [0.0, 8.027, -1.419], [-4.013, 6.02, 0.0], [-4.013, 10.033, 0.0], [-4.013, 14.047, 0.0], [0.0, 2.007, 0.0], [0.0, 6.02, 0.0], [0.0, 10.033, 0.0], [-2.007, 2.007, 1.419], [-2.007, 6.02, 1.419], [-2.007, 10.033, 1.419], [-6.02, 6.02, 1.419], [-6.02, 10.033, 1.419], [2.007, 6.02, 1.419], [-2.007, 4.013, 2.838], [-2.007, 8.027, 2.838], [-2.007, 12.04, 2.838], [-6.02, 8.027, 2.838], [-6.02, 12.04, 2.838], [2.007, 8.027, 2.838], [-8.027, 8.027, 4.257], [0.0, 4.013, 4.257], [0.0, 8.027, 4.257], [-4.013, 4.013, 4.257], [-4.013, 8.027, 4.257], [-4.013, 12.04, 4.257], [0.04, 1.998, 5.641], [-0.009, 6.032, 5.721], [-0.024, 10.026, 5.642], [-4.013, 6.026, 5.75], [-4.033, 10.028, 5.638], [-4.017, 14.053, 5.749], [2.021, 10.004, 6.972], [-2.047, 10.0, 7.036], [-6.0, 10.024, 7.087], [1.98, 6.048, 7.19], [-1.996, 6.062, 7.208], [-6.023, 6.065, 7.235], [-2.011, 3.888, 8.45], [-2.011, 11.923, 8.507], [1.994, 8.154, 8.545], [1.959, 3.952, 8.55], [-2.08, 8.152, 8.633], [-5.979, 8.168, 8.698], [0.064, 11.646, 9.928], [-0.044, 3.402, 9.957], [-0.046, 8.479, 10.051], [-4.117, 11.726, 10.025], [-0.061, 0.287, 10.118], [-3.951, 8.181, 10.315], [-1.934, 13.945, 10.796], [-1.987, 5.868, 10.856], [1.761, 6.082, 10.884], [-2.019, 10.343, 11.719], [-5.973, 9.946, 11.885], [1.9, 10.004, 12.103], [-0.045, 4.143, 12.356], [-4.223, 12.586, 12.446], [-3.988, 15.507, 12.591], [-0.372, 7.939, 12.811], [-4.181, 4.517, 13.196], [-3.424, 7.469, 13.546], [-1.82, 4.598, 14.283], [1.854, 7.389, 14.094], [-0.016, 0.802, 14.703], [-3.659, 10.444, 14.449], [-2.844, 13.673, 14.86], [1.462, 4.075, 14.907], [-0.476, 10.111, 15.168], [-0.566, 6.777, 15.163], [-5.553, 8.876, 15.38], [-3.946, 5.197, 15.691], [-1.299, 2.646, 15.812], [-2.848, 8.142, 16.404], [1.521, 10.111, 17.931], [-4.92, 7.016, 17.299], [0.95, 4.104, 18.168], [-0.862, 8.651, 17.802], [-3.376, 13.925, 17.979], [-1.709, 5.425, 17.656], [-4.021, 10.841, 17.501], [1.913, 7.076, 17.256], [-0.765, 11.981, 18.647], [-7.383, 9.124, 17.851], [-2.644, 5.554, 20.824], [-6.233, 9.537, 20.65], [0.052, 5.734, 20.205], [-2.356, 11.128, 21.111], [3.484, 7.738, 20.285], [-3.283, 8.463, 19.929], [-5.14, 12.493, 20.448], [0.377, 8.774, 20.496], [-1.715, 14.356, 20.472], [-1.152, 2.826, 20.825]]}, "structure_relaxed_in_r2scan": {"lattice_angstrom": [[4.013, 8.027, 0.0], [-8.027, 8.027, 0.0], [1.938, 3.21, 40.176]], "species": ["Zn", "Zn", "Zn", "Zn", "Zn", "Ge", "La", "La", "La", "Zn", "Zn", "Zn", "Ge", "La", "Ge", "Ge", "Zn", "Ge", "Ge", "La", "La", "La", "La", "La", "La", "Ge", "Ge", "Ge", "Ge", "Ge", "Ge", "Ge", "Ge", "Ge", "Ge", "Ge", "Ge", "Ge", "Ge", "Ge", "Ge", "Ge", "Ge", "Ge", "Ge", "Ge", "Ge", "Ge", "Ge", "Ge", "Ge", "Ge", "Ge", "Ge", "Ge", "Ge", "Ge", "Ge", "Ge", "Ge", "Ge", "Ge", "Ge", "Ge", "Ge", "Ge", "Ge", "Ge", "Ge", "Ge", "Ge", "Ge", "Ge", "Ge", "Ge", "Ge", "Ge", "Ge", "Ge", "Ge", "Ge", "Ge", "Ge", "Ge", "Ge", "Ge", "Ge", "Ge", "Ge", "Ge", "Ge", "Ge", "Ge", "Ge", "Ge", "Ge", "Ge", "Ge", "Ge", "Ge", "Ge", "Ge", "Ge", "Ge", "Ge", "Ge", "Ge", "Ge", "Ge", "Ge", "Ge", "Ge", "Ge", "Ge", "Ge", "Ge", "Ge", "Ge", "Ge", "Ge", "Ge", "La", "La", "La", "La", "La", "La", "Ge", "Ge", "Zn", "Ge", "Ge", "La", "Zn", "Zn", "Zn", "Ge", "La", "La", "La", "Zn", "Zn", "Zn", "Zn", "Zn", "Zn", "Zn", "Zn", "Zn", "Zn", "La", "La", "La", "La", "La", "Zn", "Zn", "Zn", "Zn", "Zn", "La", "La", "La", "La", "La"], "cartesian_positions_angstrom": [[0.42, 3.429, -17.732], [3.36, 7.928, -17.568], [-3.923, 5.973, -17.303], [-5.214, 9.597, -17.254], [-0.299, 5.955, -16.848], [-1.672, 12.069, -17.352], [-2.609, 3.073, -16.798], [-2.011, 8.846, -16.653], [-4.961, 12.832, -16.469], [-6.3, 7.021, -17.514], [1.352, 7.782, -16.097], [-2.597, 5.874, -15.164], [0.089, 4.004, -15.264], [0.53, 1.055, -15.099], [-4.656, 7.509, -15.234], [-4.348, 10.002, -14.795], [-0.276, 6.462, -14.329], [0.322, 9.387, -14.518], [-4.002, 14.188, -13.775], [-1.44, 12.385, -14.224], [1.992, 3.891, -12.882], [-1.966, 3.9, -12.835], [-2.175, 8.339, -12.722], [-5.861, 7.997, -12.345], [1.987, 7.942, -12.286], [0.022, 1.977, -11.452], [-0.088, 5.962, -11.594], [-0.134, 10.28, -11.506], [-3.953, 5.937, -11.528], [-3.851, 13.374, -11.335], [-3.894, 10.524, -11.251], [-2.076, 2.092, -9.996], [1.993, 5.909, -10.008], [-6.014, 10.12, -9.915], [-2.013, 6.004, -10.032], [-1.938, 10.103, -9.832], [-1.858, 13.935, -9.936], [1.985, 8.017, -8.623], [-6.01, 8.005, -8.581], [-2.014, 8.005, -8.552], [-1.993, 4.05, -8.515], [1.96, 4.031, -8.439], [-1.964, 12.052, -8.388], [4.0, 8.039, -7.174], [0.0, 8.012, -7.144], [-4.016, 8.022, -7.126], [-4.024, 12.061, -7.066], [-0.03, 4.022, -7.048], [-3.964, 4.024, -7.041], [-0.004, 1.989, -5.682], [-0.001, 6.04, -5.667], [0.011, 10.012, -5.68], [-4.008, 6.042, -5.662], [-4.016, 10.027, -5.681], [-4.02, 14.081, -5.683], [-6.02, 6.02, -4.257], [-6.02, 10.033, -4.257], [2.007, 6.02, -4.257], [-2.007, 2.007, -4.257], [-2.007, 6.02, -4.257], [-2.007, 10.033, -4.257], [-6.02, 8.027, -2.838], [-6.02, 12.04, -2.838], [2.007, 8.027, -2.838], [-2.007, 4.013, -2.838], [-2.007, 8.027, -2.838], [-2.007, 12.04, -2.838], [-4.013, 4.013, -1.419], [-4.013, 8.027, -1.419], [-4.013, 12.04, -1.419], [-8.027, 8.027, -1.419], [0.0, 4.013, -1.419], [0.0, 8.027, -1.419], [-4.013, 6.02, 0.0], [-4.013, 10.033, 0.0], [-4.013, 14.047, 0.0], [0.0, 2.007, 0.0], [0.0, 6.02, 0.0], [0.0, 10.033, 0.0], [-2.007, 2.007, 1.419], [-2.007, 6.02, 1.419], [-2.007, 10.033, 1.419], [-6.02, 6.02, 1.419], [-6.02, 10.033, 1.419], [2.007, 6.02, 1.419], [-2.007, 4.013, 2.838], [-2.007, 8.027, 2.838], [-2.007, 12.04, 2.838], [-6.02, 8.027, 2.838], [-6.02, 12.04, 2.838], [2.007, 8.027, 2.838], [-8.027, 8.027, 4.257], [0.0, 4.013, 4.257], [0.0, 8.027, 4.257], [-4.013, 4.013, 4.257], [-4.013, 8.027, 4.257], [-4.013, 12.04, 4.257], [0.022, 2.001, 5.641], [0.013, 6.033, 5.701], [-0.014, 10.029, 5.652], [-4.005, 6.023, 5.726], [-4.041, 10.033, 5.642], [-3.987, 14.052, 5.711], [2.024, 10.025, 6.997], [-2.046, 10.008, 7.028], [-6.02, 10.051, 7.082], [2.027, 6.069, 7.113], [-1.983, 6.049, 7.142], [-6.006, 6.073, 7.186], [-1.977, 3.93, 8.456], [-1.975, 11.955, 8.481], [2.003, 8.12, 8.496], [1.962, 4.01, 8.528], [-2.05, 8.102, 8.558], [-5.984, 8.155, 8.646], [0.078, 11.808, 9.896], [-0.033, 3.47, 9.951], [-0.01, 8.172, 9.929], [-4.087, 11.705, 9.957], [-0.066, 0.181, 10.066], [-3.939, 8.085, 10.212], [-1.936, 13.934, 10.842], [-1.961, 5.886, 10.994], [1.794, 6.019, 11.025], [-1.917, 10.181, 11.488], [-6.006, 9.905, 11.74], [1.732, 9.96, 11.957], [-0.117, 3.978, 12.41], [-4.153, 12.38, 12.394], [-3.972, 15.621, 12.548], [-0.385, 7.892, 13.033], [-4.2, 4.524, 13.221], [-3.482, 7.506, 13.617], [-1.869, 4.586, 14.289], [1.9, 7.365, 14.148], [-0.108, 0.991, 14.616], [-3.729, 10.539, 14.214], [-2.926, 13.776, 14.715], [1.388, 4.09, 14.973], [-0.541, 10.095, 15.18], [-0.614, 6.756, 15.259], [-5.641, 9.0, 15.366], [-4.014, 5.148, 15.746], [-1.462, 2.664, 15.896], [-2.816, 7.978, 16.524], [1.458, 10.033, 18.013], [-4.996, 7.022, 17.215], [0.979, 4.016, 18.208], [-0.875, 8.639, 17.878], [-3.272, 13.855, 17.858], [-1.673, 5.368, 17.717], [-3.943, 10.79, 17.296], [1.893, 7.027, 17.347], [-0.718, 12.032, 18.689], [-7.437, 9.067, 17.842], [-2.643, 5.58, 20.926], [-6.216, 9.581, 20.632], [0.105, 5.715, 20.282], [-2.289, 11.11, 21.18], [3.456, 7.76, 20.427], [-3.314, 8.484, 19.946], [-5.048, 12.514, 20.411], [0.337, 8.759, 20.63], [-1.722, 14.398, 20.486], [-1.154, 2.823, 20.872]]}}, {"contact_face": "(210)", "contact_strains_percent": [7.0, -4.3], "area_angstrom2": 64.4, "formula": "Ge64La18Zn14", "electron_barrier_eV": 0.15, "hole_barrier_eV": 0.5, "interface_energy_J_per_m2": -1.36, "rough_electron_barriers_at_the_semiconductors_upper_and_lower_faces_from_the_field_in_its_middle_eV": [0.07, 0.24], "k_mesh": [4, 4, 1], "largest_force_eV_per_angstrom": 0.044, "relaxation_settled": true, "thickest_mixed_layer_angstrom": 3.0, "contact_atoms": 32, "contact_atoms_over_3.6_angstrom_from_the_semiconductors": 7, "structure_from_the_learned_potential": {"lattice_angstrom": [[8.027, 0.0, 0.0], [0.0, 8.027, 0.0], [-0.045, -1.285, 35.149]], "species": ["La", "La", "Zn", "Zn", "Zn", "Ge", "Ge", "Ge", "Ge", "Zn", "La", "La", "La", "La", "Ge", "Ge", "Ge", "Ge", "Ge", "Ge", "Ge", "Ge", "Ge", "Ge", "Ge", "Ge", "Ge", "Ge", "Ge", "Ge", "Ge", "Ge", "Ge", "Ge", "Ge", "Ge", "Ge", "Ge", "Ge", "Ge", "Ge", "Ge", "Ge", "Ge", "Ge", "Ge", "Ge", "Ge", "Ge", "Ge", "Ge", "Ge", "Ge", "Ge", "Ge", "Ge", "Ge", "Ge", "Ge", "Ge", "Ge", "Ge", "Ge", "Ge", "Ge", "Ge", "Ge", "Ge", "Ge", "Ge", "La", "La", "La", "La", "Ge", "Ge", "Ge", "Ge", "Zn", "Zn", "La", "La", "Zn", "Zn", "La", "La", "Zn", "Zn", "La", "La", "Zn", "Zn", "La", "La", "Zn", "Zn"], "cartesian_positions_angstrom": [[8.052, 5.552, -15.117], [4.052, 5.404, -15.151], [6.2, 0.297, -14.505], [1.883, 0.194, -14.397], [0.078, 2.184, -14.286], [3.972, 2.141, -14.07], [1.977, 3.798, -13.53], [6.092, 3.675, -13.542], [6.018, 6.231, -12.85], [2.038, 6.203, -12.763], [4.048, 0.098, -11.457], [8.017, 0.072, -11.398], [4.052, 3.976, -11.274], [8.025, 4.009, -11.202], [2.037, 6.088, -10.114], [6.024, 6.061, -10.057], [2.021, 1.996, -10.039], [6.024, 1.986, -10.007], [2.026, 4.037, -8.571], [2.018, 0.02, -8.565], [6.017, 0.02, -8.535], [6.019, 4.004, -8.525], [8.044, 4.028, -7.123], [8.037, 8.017, -7.124], [4.01, 4.027, -7.108], [4.009, 8.018, -7.112], [4.012, 6.027, -5.677], [4.01, 2.003, -5.688], [0.003, 6.026, -5.683], [0.005, 2.003, -5.696], [6.02, 2.007, -4.257], [6.02, 6.02, -4.257], [2.007, 2.007, -4.257], [2.007, 6.02, -4.257], [6.02, 4.013, -2.838], [6.02, 8.027, -2.838], [2.007, 4.013, -2.838], [2.007, 8.027, -2.838], [0.0, 0.0, -1.419], [0.0, 4.013, -1.419], [4.013, 0.0, -1.419], [4.013, 4.013, -1.419], [0.0, 2.007, 0.0], [0.0, 6.02, 0.0], [4.013, 2.007, 0.0], [4.013, 6.02, 0.0], [2.007, 6.02, 1.419], [2.007, 2.007, 1.419], [6.02, 6.02, 1.419], [6.02, 2.007, 1.419], [2.007, 8.027, 2.838], [2.007, 4.013, 2.838], [6.02, 8.027, 2.838], [6.02, 4.013, 2.838], [4.013, 4.013, 4.257], [4.013, 0.0, 4.257], [8.027, 4.013, 4.257], [8.027, 0.0, 4.257], [4.01, 6.024, 5.688], [4.011, 2.002, 5.69], [8.024, 6.024, 5.687], [8.025, 2.003, 5.689], [6.018, 2.048, 7.12], [2.002, 2.048, 7.12], [6.017, 5.968, 7.119], [2.002, 5.967, 7.119], [6.007, 8.004, 8.582], [1.992, 8.003, 8.581], [1.998, 4.022, 8.641], [6.011, 4.022, 8.64], [4.008, 2.031, 9.818], [8.021, 2.035, 9.828], [8.025, 5.974, 9.988], [4.012, 5.978, 9.98], [6.023, 7.996, 11.199], [1.997, 7.998, 11.197], [4.017, 4.068, 12.54], [8.021, 4.062, 12.519], [2.01, 5.891, 12.771], [6.017, 5.889, 12.772], [4.012, 0.92, 13.31], [8.023, 0.924, 13.361], [1.997, 3.47, 14.113], [6.03, 3.465, 14.134], [4.007, 5.762, 15.289], [8.024, 5.723, 15.259], [5.996, 0.132, 15.709], [2.025, 0.121, 15.697], [4.001, 2.51, 16.494], [8.043, 2.516, 16.63], [5.982, 4.826, 17.576], [2.039, 4.846, 17.589], [3.986, 7.424, 18.279], [8.021, 7.317, 18.053], [6.078, 1.719, 19.076], [1.953, 1.706, 19.118]]}, "structure_relaxed_in_r2scan": {"lattice_angstrom": [[8.027, 0.0, 0.0], [0.0, 8.027, 0.0], [-0.021, -1.173, 35.094]], "species": ["La", "La", "Zn", "Zn", "Zn", "Ge", "Ge", "Ge", "Ge", "Zn", "La", "La", "La", "La", "Ge", "Ge", "Ge", "Ge", "Ge", "Ge", "Ge", "Ge", "Ge", "Ge", "Ge", "Ge", "Ge", "Ge", "Ge", "Ge", "Ge", "Ge", "Ge", "Ge", "Ge", "Ge", "Ge", "Ge", "Ge", "Ge", "Ge", "Ge", "Ge", "Ge", "Ge", "Ge", "Ge", "Ge", "Ge", "Ge", "Ge", "Ge", "Ge", "Ge", "Ge", "Ge", "Ge", "Ge", "Ge", "Ge", "Ge", "Ge", "Ge", "Ge", "Ge", "Ge", "Ge", "Ge", "Ge", "Ge", "La", "La", "La", "La", "Ge", "Ge", "Ge", "Ge", "Zn", "Zn", "La", "La", "Zn", "Zn", "La", "La", "Zn", "Zn", "La", "La", "Zn", "Zn", "La", "La", "Zn", "Zn"], "cartesian_positions_angstrom": [[8.03, 5.48, -15.1], [4.059, 5.337, -15.129], [6.18, 0.407, -14.364], [1.885, 0.169, -14.387], [0.09, 2.16, -14.36], [3.972, 2.102, -14.202], [1.967, 3.692, -13.48], [6.071, 3.483, -13.481], [5.979, 6.272, -12.878], [2.006, 6.163, -12.745], [4.041, 0.161, -11.482], [8.021, 0.115, -11.424], [4.052, 3.978, -11.231], [8.015, 4.003, -11.17], [2.045, 6.115, -10.121], [6.062, 6.105, -10.073], [2.01, 2.001, -10.018], [6.012, 1.983, -9.993], [2.021, 4.053, -8.577], [2.014, 0.031, -8.549], [6.01, 0.027, -8.52], [6.013, 4.022, -8.542], [8.036, 4.047, -7.127], [8.032, 8.013, -7.115], [4.009, 4.042, -7.113], [4.005, 8.019, -7.102], [4.013, 6.032, -5.675], [4.01, 2.011, -5.696], [0.001, 6.032, -5.678], [0.003, 2.01, -5.706], [6.02, 2.007, -4.257], [6.02, 6.02, -4.257], [2.007, 2.007, -4.257], [2.007, 6.02, -4.257], [6.02, 4.013, -2.838], [6.02, 8.027, -2.838], [2.007, 4.013, -2.838], [2.007, 8.027, -2.838], [0.0, 0.0, -1.419], [0.0, 4.013, -1.419], [4.013, 0.0, -1.419], [4.013, 4.013, -1.419], [0.0, 2.007, 0.0], [0.0, 6.02, 0.0], [4.013, 2.007, 0.0], [4.013, 6.02, 0.0], [2.007, 6.02, 1.419], [2.007, 2.007, 1.419], [6.02, 6.02, 1.419], [6.02, 2.007, 1.419], [2.007, 8.027, 2.838], [2.007, 4.013, 2.838], [6.02, 8.027, 2.838], [6.02, 4.013, 2.838], [4.013, 4.013, 4.257], [4.013, 0.0, 4.257], [8.027, 4.013, 4.257], [8.027, 0.0, 4.257], [4.022, 6.024, 5.689], [4.018, 1.995, 5.684], [8.034, 6.023, 5.689], [8.031, 1.996, 5.685], [6.021, 2.026, 7.118], [2.011, 2.027, 7.118], [6.027, 5.957, 7.122], [2.015, 5.956, 7.123], [5.954, 7.989, 8.586], [1.956, 7.989, 8.587], [2.0, 3.988, 8.622], [6.004, 3.989, 8.619], [4.0, 1.993, 9.845], [8.011, 2.001, 9.833], [8.013, 5.952, 9.908], [4.0, 5.951, 9.93], [6.03, 7.912, 11.25], [2.004, 7.915, 11.244], [4.004, 4.069, 12.599], [8.015, 4.059, 12.536], [1.984, 5.817, 12.675], [6.021, 5.801, 12.664], [4.019, 0.986, 13.284], [8.033, 0.988, 13.312], [1.963, 3.534, 14.185], [6.045, 3.514, 14.184], [3.998, 5.881, 15.238], [8.016, 5.869, 15.233], [5.992, 0.232, 15.764], [2.025, 0.228, 15.735], [3.985, 2.595, 16.452], [8.02, 2.564, 16.638], [5.983, 4.886, 17.475], [2.037, 4.905, 17.528], [4.009, 7.444, 18.217], [8.032, 7.368, 18.013], [6.092, 1.788, 19.032], [1.968, 1.826, 19.039]]}}, {"contact_face": "(100)", "contact_strains_percent": [-4.3, -4.3], "area_angstrom2": 64.4, "formula": "Ge64La22Zn15", "electron_barrier_eV": 0.19, "hole_barrier_eV": 0.46, "interface_energy_J_per_m2": -1.3, "rough_electron_barriers_at_the_semiconductors_upper_and_lower_faces_from_the_field_in_its_middle_eV": [0.06, 0.33], "k_mesh": [4, 4, 1], "largest_force_eV_per_angstrom": 0.072, "relaxation_settled": true, "thickest_mixed_layer_angstrom": 4.5, "contact_atoms": 37, "contact_atoms_over_3.6_angstrom_from_the_semiconductors": 9, "structure_from_the_learned_potential": {"lattice_angstrom": [[8.027, 0.0, 0.0], [0.0, 8.027, 0.0], [2.133, -0.018, 37.399]], "species": ["Zn", "Zn", "Zn", "Zn", "Zn", "Ge", "La", "La", "La", "La", "Ge", "Ge", "Ge", "Ge", "Ge", "Ge", "La", "La", "Ge", "Ge", "Ge", "Ge", "Ge", "Ge", "Ge", "Ge", "Ge", "Ge", "Ge", "Ge", "Ge", "Ge", "Ge", "Ge", "Ge", "Ge", "Ge", "Ge", "Ge", "Ge", "Ge", "Ge", "Ge", "Ge", "Ge", "Ge", "Ge", "Ge", "Ge", "Ge", "Ge", "Ge", "Ge", "Ge", "Ge", "Ge", "Ge", "Ge", "Ge", "Ge", "Ge", "Ge", "Ge", "Ge", "Ge", "Ge", "Ge", "Ge", "Ge", "Ge", "La", "La", "La", "La", "Ge", "Ge", "La", "Ge", "Zn", "La", "Ge", "Zn", "Ge", "Zn", "Zn", "Zn", "La", "La", "La", "La", "La", "Zn", "Zn", "Zn", "Zn", "Zn", "La", "La", "La", "La", "La"], "cartesian_positions_angstrom": [[7.806, 2.037, -13.827], [6.2, 4.22, -13.897], [2.178, 5.783, -14.208], [4.565, 6.335, -13.977], [3.763, 3.628, -14.568], [6.339, 6.3, -12.169], [5.026, 1.077, -12.806], [0.929, -0.185, -12.156], [8.04, 3.88, -11.156], [3.848, 4.794, -11.345], [2.249, 2.524, -12.875], [6.146, 1.6, -10.123], [1.713, 6.401, -9.79], [5.864, 3.757, -8.805], [1.958, 4.243, -8.616], [0.413, 0.742, -9.348], [3.253, 1.576, -9.263], [6.318, 6.768, -8.781], [7.939, 4.006, -7.232], [3.986, 3.912, -7.13], [0.86, 8.125, -7.015], [3.568, -0.209, -7.041], [4.007, 5.901, -5.647], [3.995, 1.873, -5.689], [-0.004, 6.053, -5.785], [0.035, 2.039, -5.692], [6.02, 2.007, -4.257], [6.02, 6.02, -4.257], [2.007, 2.007, -4.257], [2.007, 6.02, -4.257], [6.02, 4.013, -2.838], [6.02, 8.027, -2.838], [2.007, 4.013, -2.838], [2.007, 8.027, -2.838], [0.0, 0.0, -1.419], [0.0, 4.013, -1.419], [4.013, 0.0, -1.419], [4.013, 4.013, -1.419], [0.0, 2.007, 0.0], [0.0, 6.02, 0.0], [4.013, 2.007, 0.0], [4.013, 6.02, 0.0], [2.007, 6.02, 1.419], [2.007, 2.007, 1.419], [6.02, 6.02, 1.419], [6.02, 2.007, 1.419], [2.007, 8.027, 2.838], [2.007, 4.013, 2.838], [6.02, 8.027, 2.838], [6.02, 4.013, 2.838], [4.013, 4.013, 4.257], [4.013, 0.0, 4.257], [8.027, 4.013, 4.257], [8.027, 0.0, 4.257], [4.009, 6.016, 5.747], [4.009, 2.006, 5.625], [8.022, 6.01, 5.75], [8.025, 2.018, 5.641], [6.006, 1.985, 7.017], [2.014, 2.041, 7.021], [6.01, 5.968, 7.218], [2.004, 6.017, 7.226], [6.022, 0.096, 8.53], [1.966, 0.161, 8.535], [2.056, 3.883, 8.608], [5.926, 3.817, 8.6], [0.025, 3.48, 10.008], [4.052, 0.376, 10.031], [7.958, 0.226, 10.119], [3.94, 3.792, 10.311], [6.106, 5.916, 10.716], [2.051, 6.129, 10.744], [5.959, 2.065, 11.893], [1.968, 1.748, 11.858], [0.267, 4.53, 12.458], [4.394, 7.269, 12.65], [3.345, 4.263, 13.821], [2.113, 7.12, 13.902], [6.31, 4.906, 14.073], [7.218, 7.827, 14.229], [4.207, 1.184, 14.494], [0.194, 2.812, 14.23], [5.947, 2.75, 15.346], [1.889, 1.403, 15.239], [0.66, 5.139, 15.281], [4.45, 6.663, 15.329], [0.233, 2.757, 17.46], [5.403, 0.636, 17.7], [1.967, 7.082, 17.146], [6.247, 5.281, 17.262], [3.421, 3.454, 17.443], [2.654, 1.014, 19.487], [7.991, 7.802, 19.208], [3.66, 6.402, 19.583], [1.216, 5.167, 19.322], [5.451, 2.863, 19.75], [0.188, 2.288, 20.959], [4.834, 0.552, 21.825], [1.464, 7.018, 22.035], [6.5, 5.557, 20.518], [2.993, 3.766, 21.386]]}, "structure_relaxed_in_r2scan": {"lattice_angstrom": [[8.027, 0.0, 0.0], [0.0, 8.027, 0.0], [2.166, 0.105, 37.558]], "species": ["Zn", "Zn", "Zn", "Zn", "Zn", "Ge", "La", "La", "La", "La", "Ge", "Ge", "Ge", "Ge", "Ge", "Ge", "La", "La", "Ge", "Ge", "Ge", "Ge", "Ge", "Ge", "Ge", "Ge", "Ge", "Ge", "Ge", "Ge", "Ge", "Ge", "Ge", "Ge", "Ge", "Ge", "Ge", "Ge", "Ge", "Ge", "Ge", "Ge", "Ge", "Ge", "Ge", "Ge", "Ge", "Ge", "Ge", "Ge", "Ge", "Ge", "Ge", "Ge", "Ge", "Ge", "Ge", "Ge", "Ge", "Ge", "Ge", "Ge", "Ge", "Ge", "Ge", "Ge", "Ge", "Ge", "Ge", "Ge", "La", "La", "La", "La", "Ge", "Ge", "La", "Ge", "Zn", "La", "Ge", "Zn", "Ge", "Zn", "Zn", "Zn", "La", "La", "La", "La", "La", "Zn", "Zn", "Zn", "Zn", "Zn", "La", "La", "La", "La", "La"], "cartesian_positions_angstrom": [[7.771, 1.966, -13.903], [6.219, 4.122, -13.989], [2.138, 5.724, -14.339], [4.506, 6.224, -14.023], [3.735, 3.511, -14.648], [6.309, 6.184, -12.288], [4.982, 0.944, -12.843], [0.884, -0.308, -12.221], [8.081, 3.83, -11.166], [3.922, 4.482, -11.51], [2.153, 2.344, -13.018], [5.823, 1.914, -10.248], [2.249, 6.474, -9.931], [5.864, 3.869, -8.749], [2.018, 4.37, -8.673], [0.252, 0.36, -9.44], [2.984, 1.558, -9.289], [5.717, 6.912, -9.046], [7.974, 4.04, -7.266], [3.961, 3.971, -7.118], [0.803, 8.095, -7.047], [3.492, -0.091, -6.965], [4.002, 5.963, -5.643], [3.989, 1.947, -5.654], [0.024, 6.044, -5.768], [0.042, 2.037, -5.733], [6.02, 2.007, -4.257], [6.02, 6.02, -4.257], [2.007, 2.007, -4.257], [2.007, 6.02, -4.257], [6.02, 4.013, -2.838], [6.02, 8.027, -2.838], [2.007, 4.013, -2.838], [2.007, 8.027, -2.838], [0.0, 0.0, -1.419], [0.0, 4.013, -1.419], [4.013, 0.0, -1.419], [4.013, 4.013, -1.419], [0.0, 2.007, 0.0], [0.0, 6.02, 0.0], [4.013, 2.007, 0.0], [4.013, 6.02, 0.0], [2.007, 6.02, 1.419], [2.007, 2.007, 1.419], [6.02, 6.02, 1.419], [6.02, 2.007, 1.419], [2.007, 8.027, 2.838], [2.007, 4.013, 2.838], [6.02, 8.027, 2.838], [6.02, 4.013, 2.838], [4.013, 4.013, 4.257], [4.013, 0.0, 4.257], [8.027, 4.013, 4.257], [8.027, 0.0, 4.257], [4.018, 6.012, 5.741], [4.0, 2.009, 5.627], [8.037, 6.005, 5.747], [8.023, 2.02, 5.644], [6.0, 2.001, 7.014], [2.01, 2.045, 7.028], [6.025, 5.96, 7.2], [2.022, 5.996, 7.208], [6.043, 0.084, 8.49], [2.013, 0.126, 8.488], [2.086, 3.878, 8.63], [5.957, 3.828, 8.609], [0.056, 3.49, 10.011], [4.086, 0.336, 9.981], [8.001, 0.09, 9.996], [3.979, 3.826, 10.291], [6.143, 5.899, 10.811], [2.084, 6.129, 10.816], [6.016, 1.979, 11.799], [1.987, 1.703, 11.765], [0.355, 4.495, 12.461], [4.435, 7.189, 12.732], [3.382, 4.234, 13.726], [2.086, 7.137, 13.913], [6.366, 4.845, 13.994], [7.213, 7.856, 14.325], [4.223, 1.175, 14.398], [0.25, 2.754, 14.202], [5.962, 2.751, 15.314], [1.956, 1.376, 15.26], [0.695, 5.094, 15.276], [4.426, 6.642, 15.365], [0.23, 2.694, 17.461], [5.129, 0.731, 17.624], [1.884, 7.042, 17.194], [6.306, 5.299, 17.286], [3.362, 3.517, 17.442], [2.503, 1.009, 19.528], [7.803, 7.981, 19.123], [3.628, 6.322, 19.601], [1.145, 5.114, 19.377], [5.547, 2.966, 19.669], [0.173, 2.348, 21.064], [4.76, 0.594, 21.829], [1.425, 7.036, 22.035], [6.492, 5.767, 20.653], [3.106, 3.744, 21.385]]}}], "notes_on_the_results": {"notes": ["at electron barriers under 0.28 eV the Fermi level is inside r²SCAN's own conduction band, whose electrons may hold the barrier up", "in all of its cells the two crystals have mixed, so the interface isn't abrupt: the barrier there is that of the mixed layer found, and not of the contact's own crystal and face, and the interface energy includes the heat of that reaction, as far as this thin cell and short search let it go", "the search could add or remove atoms at the chemical potentials given, as if from a reservoir, and the interface energy includes what that gained; had the two crystals been their only source, with pure elements left over, the same cells would give −1.23 J/m², or less if those elements reacted in turn", "in cell 2 the thin contact has sheared, changed its structure or lost its order, as most atoms in its middle have left its crystal's sites, and the interface energy includes what that gained"]}, "run_times": ["structure search with the learned potential PET-MAD, 6 runs (96 to 165 atoms): 441 to 714 s each on 16 vCPUs (AMD EPYC).", "r²SCAN relaxation in our DFT code, 4 runs (96 to 165 atoms): 91 to 802 s each on 16 vCPUs (AMD EPYC, Intel Xeon).", "r²SCAN single point in our DFT code (106 atoms): 494 s on 16 vCPUs (AMD EPYC).", "r²SCAN single point in our DFT code (165 atoms): 324 s on 60 vCPUs (Intel Xeon).", "r²SCAN single point in our DFT code, 2 runs (96 to 101 atoms): 140 to 155 s each on 16 vCPUs (Intel Xeon)."]}